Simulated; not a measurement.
{"formula": "CsCaTbBr6", "space_group": "P-31c", "property": "relaxed structure and formation energy", "method": {"name": "r²SCAN+rVV10", "program": "our DFT code"}, "notes": ["A learned potential took the relaxation's first steps, and DFT finished it. No distortion of lower symmetry was looked for, except any that an order of spins or orbitals brings, so the crystal may be unstable against one.", "The hull is built from a list of measured and predicted phases of these elements, in the same method. Most of those were relaxed by a learned potential and then loosely by DFT, which in a few left the potential's cell as it was.", "Our list of phases has no other structure of this formula, so none was compared.", "Tb is calculated as trivalent, with its 4f electrons held in the core, so their moment and levels are left out. Its PAW file is pslibrary's, regenerated with an added f projector that was set by agreement with VASP.", "Holding 4f in the core leaves false steps in formation energy from one lanthanide to the next. The energy above the hull mostly cancels these steps. A frozen 4f shell overstates the lanthanides' contraction. In our r²SCAN tests against measured cells, insulators' volumes were typically 2% too large with Pr or Nd and 1 to 2% too small with Dy to Tm, against 0.5% too large with Y, La or Lu.", "The gap in r²SCAN+rVV10 is usually too narrow, but the 4f levels that are left out, above all Pr's and Tb's, can really lie inside a wide gap, and make the real one narrower still."], "structure": {"cell": {"a": 7.427, "c": 15.163}, "sites": [["Cs", "2b", 0, 0, 0], ["Ca", "2c", "1/3", "2/3", 0.25], ["Tb", "2d", "2/3", "1/3", 0.25], ["Br", "12i", 0.0076, 0.3866, 0.6409]], "relaxed_in": "r²SCAN+rVV10", "before_relaxation": {"source": "a calculated one from the Alexandria database", "space_group": "P-31c", "cell": {"a": 7.515, "c": 16.045}, "sites": [["Cs", "2b", 0, 0, 0], ["Ca", "2c", "1/3", "2/3", 0.25], ["Tb", "2d", "2/3", "1/3", 0.25], ["Br", "12i", 0.009, 0.3823, 0.6472]]}}, "values": {"formation_energy_eV_per_atom": -2.181, "energy_above_hull_meV_per_atom": 34, "band_gap_eV": 5.17, "gap_is_direct": false, "least_direct_gap_eV": 5.19, "density_g_per_cm3": 3.72, "volume_Å3_per_atom": 40.24, "magnetic_order_without_4f_moments": "none", "dimensions_of_bonding": 3, "is_polar": false, "nearest_neighbours_Å": {"Tb–Br": 2.81, "Ca–Br": 2.88, "Cs–Br": 3.56}, "neighbours": {"Cs": "6 Br at 3.56 Å [CsBr₆ octahedron]", "Ca": "6 Br at 2.88 Å [CaBr₆ octahedron, angles 81 to 100°]", "Tb": "6 Br at 2.81 Å [TbBr₆ octahedron, angles 83 to 100°]", "Br": "1 Tb at 2.81 Å, 1 Ca at 2.88 Å and 1 Cs at 3.56 Å"}, "lowest_mixture_of_other_formulas": [{"formula": "CsTb2Br7", "space_group": "Pnma", "share_of_atoms": 0.556, "formation_energy_eV_per_atom": -2.169, "structure_is_by_analogy": true}, {"formula": "CsCaBr3", "space_group": "I4/mcm", "share_of_atoms": 0.278, "formation_energy_eV_per_atom": -2.256, "structure_is_by_analogy": true}, {"formula": "CaBr2", "space_group": "R-3m", "share_of_atoms": 0.167, "formation_energy_eV_per_atom": -2.298, "structure_is_from": "Alexandria"}], "energy_above_that_mixture_meV_per_atom": 34}, "notes_on_the_results": {"notes": ["Through its 6 Br, Ca shares edges with 3 Tb. Through its 6 Br, Tb shares edges with 3 Ca. That count leaves out Cs.", "The formation energy is relative to bcc Cs, fcc Ca, hcp Tb (taken without spin, though weak 5d moments would lower that metal by about 20 meV per atom in r²SCAN with 4f frozen) and solid Br₂.", "The CaBr₂ in the mixture lies 7 meV per atom below a measured form, which is in space group Pnnm (COD 4031227).", "No moments survive from a start with parallel spins.", "The band gap is indirect, from M to a point near k = (0.27, 0.27, 0.33). At their nearest, the two edges' k-points lie 0.28 Å⁻¹ apart. The least direct gap lies at M. Here k is in the reciprocal axes of the conventional cell."], "on_the_method": {"known_error": "On compounds with a large volume per atom in our tests, it missed measured formation enthalpies by 0.06 eV per atom and volumes by 1.7% on average. Its competing phases and elements may have used any of our builds. Put on one zero, their energies agreed within 0.13 meV per atom in nine of ten, but about one magnetic run in fifty ended in another state."}}, "run_times": {"relaxation_and_ground_state": ["The learned potential PET-OMat, first guess at the structure, which DFT may not use (18 atoms): 9 s on 4 vCPUs (Intel Xeon).", "Our DFT code, r²SCAN+rVV10 single point (18 atoms, 18 k-points, spin-polarised): 57 s on 4 vCPUs (Intel Xeon).", "Our DFT code, r²SCAN+rVV10 relaxation, 2 runs (18 atoms): 19 s (75 k-points, 2 steps) and 24 s (18 k-points, 8 steps) on 16 vCPUs (Intel Xeon).", "Our DFT code, r²SCAN+rVV10 single point with band energies, 2 runs (18 atoms, 18 k-points): 16 s (bands at 30 k-points) and 17 s (bands at 31 k-points) on 16 vCPUs (Intel Xeon).", "Together these used 25 vCPU-minutes."]}}